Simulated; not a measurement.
{"formula": "FeS2", "space_group": "Pa-3", "property": "the formation energy and the cohesive energy", "method": {"name": "the RPA on formation and cohesion, starting from the crystal as relaxed in r²SCAN", "program": "VASP 6.6.1", "as_run": ["VASP calculated the energy by the RPA, with exact exchange, on r²SCAN's orbitals, for the structure that r²SCAN relaxed, and moved no atom."], "by_quantity": ["formation energy, cohesive energy: RPA"], "in_general": "Exact exchange plus correlation in the random-phase approximation (RPA), on r²SCAN's orbitals, for the relaxed crystal, its elements and most free atoms, without vibrations. It takes metals and magnets. In our tests it missed 41 measured formation enthalpies by 0.05 eV per atom on average, and r²SCAN by 0.07. Twelve light insulators' cohesive energies were 0.1 to 0.4 eV per atom below the measurements in Goldzak et al. (2022). VASP gives the exchange and correlation energies. In a second check, our DFT code repeats them for the crystal and most elements, but no free atom. Our own scripts combine and extrapolate runs with several cutoffs, k-meshes, boxes and frozen cores.", "caveats": ["The error is judged from the changes with the k-mesh and from tests against a second program. The cohesive energy's error also has an allowance for the free atoms, which is largest, and partly a guess, for an open d shell. Both errors leave out the RPA's own error.", "The RPA's orbitals, r²SCAN's and not PBEsol's, were chosen here partly because they matched measured energies and volumes slightly better, in tests that may have included this crystal."]}, "notes": ["VASP calculated the energy by the RPA, with exact exchange, on r²SCAN's orbitals, for the structure that r²SCAN relaxed, and moved no atom.", "The error is judged from the changes with the k-mesh and from tests against a second program. The cohesive energy's error also has an allowance for the free atoms, which is largest, and partly a guess, for an open d shell. Both errors leave out the RPA's own error. Between two forms of one formula the elements cancel, which usually leaves an error of 0.01 to 0.025 eV per atom. The calculations went as far as 64 k-points for FeS₂, with reduced cutoffs on the finest mesh."], "structure": {"cell": {"a": 5.403}, "sites": [["Fe", "4a", 0, 0, 0], ["S", "8c", 0.385, 0.385, 0.385]], "relaxed_in": "r²SCAN", "starting_structure": "a measured one from the Crystallography Open Database"}, "values": {"formation_energy_by_the_RPA_in_eV_per_atom": -0.57, "cohesive_energy_by_the_RPA_in_eV_per_atom": 3.8}, "notes_on_the_results": {"notes": ["Formation energy by the RPA: −0.57 ± 0.03 eV per atom, from ferromagnetic bcc Fe (space group Im-3m) and orthorhombic S₈ (space group Fddd), whose energies were found beforehand. r²SCAN makes the moments of metallic Fe too large, so the magnetic part of its energy is the RPA's on PBEsol's orbitals, which in VASP raises the metal's energy by 0.03 eV for each Fe atom. That form of S is over our size limit for this set-up of the RPA, so its energy is taken as that of rhombohedral S₆ (space group R-3), less the 40 meV per atom by which r²SCAN+rVV10 puts that above it. Solid Fe and S are as r²SCAN+rVV10 relaxed them.", "r²SCAN itself gives a formation energy of −0.507 eV per atom.", "Cohesive energy by the RPA: 3.80 ± 0.21 eV per atom, from free atoms, without zero-point motion. For comparison, it gives 4.2 ± 0.6 for ferromagnetic bcc Fe and 2.73 for orthorhombic S₈, in eV per atom.", "r²SCAN itself gives a cohesive energy of 4.03 eV per atom. On the same structure as the RPA, exact exchange alone gives −1.1 eV per atom, so that without correlation the crystal wouldn't be bound."], "on_the_method": {"uncertainty_of_the_calculation": {"formation energy": "0.03 eV per atom", "cohesive energy": "0.21 eV per atom"}}}, "run_times": {"this_calculation": ["Choice of k-meshes: 2 s on 4 vCPUs (AMD EPYC).", "VASP, r²SCAN ground state, 4 runs (12 atoms): from 23 s (2×2×2 k-mesh) to 64 s (6×6×6 k-mesh) on 16 vCPUs (AMD EPYC), summing to 2.8 min.", "VASP, RPA@r²SCAN total energy with its ground state (12 atoms, 2×2×2 k-mesh, 460 eV cutoff, all bands, 307 eV response cutoff): 26 min on 32 vCPUs (AMD EPYC).", "VASP, RPA@r²SCAN total energy at reduced cutoffs with its ground state (12 atoms, 2×2×2 k-mesh, 380 eV cutoff, bands to 220 eV, 150 eV response cutoff): 5.5 min on 16 vCPUs (Intel Xeon).", "VASP, RPA@r²SCAN total energy at reduced cutoffs with its ground state, 2 runs (12 atoms, 380 eV cutoff, bands to 220 eV, 150 eV response cutoff): 8.9 min (3×3×3 k-mesh) and 75 min (4×4×4 k-mesh) on 32 vCPUs (Intel Xeon).", "Together these used 61 vCPU-hours."]}}